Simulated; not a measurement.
{"formula": "CrMn2Co3", "space_group": "Cmmm", "property": "electric field gradients and quadrupole couplings", "method": {"name": "r²SCAN", "program": "dft", "known_error": "In our tests on 74 crystals, none a known magnet or with a U, 83 quadrupole couplings lay typically 10% from the measured ones, but small ones can be far off, and in four salts with nearly degenerate d orbitals Fe's Mössbauer splittings were mostly 1.6 to 3 times too large."}, "notes": ["The gradients are for atoms at rest. Vzz is the tensor's principal value of largest size. A coupling is the size of eQVzz/h, for the isotope's tabulated quadrupole moment Q (Stone, IAEA, INDC(NDS)-0833, 2021). A site's number counts its element's sites in the structure's order.", "The gradients are those of the magnetic state, whose order, uneven filling of the orbitals or slight distortion can give a site a gradient or an asymmetry that the structure's symmetry forbids. Where it makes a site's atoms differ, the largest is given. An NQR line leaves out the hyperfine field of that order, which would split it.", "The remaining notes are on the crystal's structure and ground state.", "r²SCAN puts the magnetic metals Cr, Fe and Co too low in energy beside many of their compounds, so one that has been made can seem unstable, most of all where that element is among its competing phases.", "r²SCAN can give a metal moments that are too large, or that the real one lacks, and can choose the wrong order.", "r²SCAN's large moments on Mn made several metals' volumes over 5% too large in our tests."], "caution": "Some of these results are doubtful; see the notes after them.", "values": {"sites": {"Cr": {"Vzz_1e21_V_per_m2": 0.39, "asymmetry": 0.87, "isotope": "53Cr", "quadrupole_coupling_size_MHz": 1.43, "highest_NQR_line_MHz": 0.8}, "Mn1": {"Vzz_1e21_V_per_m2": -1.29, "asymmetry": 0.35, "isotope": "55Mn", "quadrupole_coupling_size_MHz": 10.3, "highest_NQR_line_MHz": 3.03}, "Mn2": {"Vzz_1e21_V_per_m2": 0.25, "asymmetry": 0.53, "isotope": "55Mn", "quadrupole_coupling_size_MHz": 2.03, "highest_NQR_line_MHz": 0.581}, "Mn3": {"Vzz_1e21_V_per_m2": 0.84, "asymmetry": 0.47, "isotope": "55Mn", "quadrupole_coupling_size_MHz": 6.69, "highest_NQR_line_MHz": 1.93}, "Co1": {"Vzz_1e21_V_per_m2": -0.84, "asymmetry": 0.99, "isotope": "59Co", "quadrupole_coupling_size_MHz": 8.54, "highest_NQR_line_MHz": 1.64}, "Co2": {"Vzz_1e21_V_per_m2": -0.47, "asymmetry": 0.08, "Vzz_axis": "along b", "isotope": "59Co", "quadrupole_coupling_size_MHz": 4.81, "highest_NQR_line_MHz": 1.03}}}, "structure": {"cell": {"a": 4.013, "b": 12.032, "c": 5.72}, "sites": [["Cr", "4i", 0, 0.3324, 0], ["Mn", "2a", 0, 0, 0], ["Mn", "2d", 0, 0, 0.5], ["Mn", "4j", 0, 0.3333, 0.5], ["Co", "4l", 0, 0.5, 0.2431], ["Co", "8n", 0, 0.1681, 0.2423]], "relaxed_in": "r²SCAN", "starting_structure": "a calculated one from the Alexandria database"}, "ground_state": {"method": "r²SCAN", "program": "dft", "energy_above_hull_meV_per_atom": 107, "magnetic_order": "ferromagnetic"}, "notes_on_the_results": {"notes": ["By Löwdin's projections, Co1's d orbitals hold 7.83 electrons, and dxy + dx²−y² − (dxz + dyz)/2 − dz² is −0.03, with z along the axis of Vzz; Co2's d orbitals hold 7.81 electrons, and dxy + dx²−y² − (dxz + dyz)/2 − dz² is −0.02, with z along the axis of Vzz. These counts move charge from anions to cations, so they compare only between sites with like neighbours, and to about 0.03 electron. A positive imbalance makes Vzz more positive, but uneven p orbitals, which aren't counted, often outweigh it.", "At Cr, Mn1, Mn2 and Mn3, a coarser mesh of k-points may change the gradient by up to a quarter, or by 0.04 × 10²¹ V/m² where it is small.", "Where the asymmetry is near 1, Vzz's sign and axis say little."]}, "run_times": {"this_property": ["r²SCAN single point with electric field gradients, 2 runs (12 atoms, spin-polarised): 62 s (576 k-points) and 3.7 min (1,344 k-points) on 16 vCPUs (Intel Xeon).", "r²SCAN single point (12 atoms, 576 k-points, spin-polarised): 2.0 min on 16 vCPUs (Intel Xeon).", "Together these used 1.8 vCPU-hours."]}}